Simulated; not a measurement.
{"formula": "BaNi12B6", "space_group": "R-3m", "property": "shifts of the vibrations at Γ with pressure", "method": {"name": "harmonic modes at Γ, from force constants by perturbation theory in r²SCAN, in cells with 2% less and more volume, with the shape and atoms relaxed", "program": "The DFT code, with our own scripts for the modes and their slopes", "known_error": "In our only test on a metal, Sb, the slope was nearly twice the measured one, while in 14 insulators without moments, half of 62 measured slopes, all under 10 cm⁻¹ per GPa, were met within 0.4."}, "notes": ["A Grüneisen parameter is −d ln ν/d ln V, and a slope is that times the frequency over the bulk modulus, both at zero pressure and 0 K.", "In our tests, two codes' Grüneisen parameters differed by up to 0.15 for lines above 170 cm⁻¹, and mostly by up to 0.4 for those from 90 to 150, and none under 90 was compared. For a line near 90 cm⁻¹ that pressure softens fast, they were −5.9 and −4.4.", "In our tests on 20 non-magnetic metals in r²SCAN, 1.5 times the k-points along each axis changed the highest line's Grüneisen parameter by 3% or less in 18, and by 10 and 14% in the other two.", "The k-points can move a metal's low modes far: in our tests a denser mesh raised one by half in one metal, and made a large imaginary one real in another."], "caution": "Some of these results are doubtful; see the notes after them.", "values": {"highest_mode_slope_cm-1_per_GPa": 2.3, "highest_mode_gruneisen_parameter": 0.67, "least_gruneisen_parameter_of_modes_from_50_cm-1": 0.2, "modes": [{"frequency_cm-1": 110, "symmetry": "A2u", "allowed_in": "infrared", "gruneisen_parameter": 1.7, "slope_cm-1_per_GPa": 1.1, "kinetic_energy_and_motion": "Ba 54%, Ni 46%"}, {"frequency_cm-1": 115, "symmetry": "Eu", "allowed_in": "infrared", "gruneisen_parameter": 2.2, "slope_cm-1_per_GPa": 1.5, "kinetic_energy_and_motion": "Ba 76%, Ni 23%"}, {"frequency_cm-1": 136, "symmetry": "A2u", "allowed_in": "infrared", "gruneisen_parameter": 1.3, "slope_cm-1_per_GPa": 1.0, "kinetic_energy_and_motion": "Ni 70%, Ba 28%"}, {"frequency_cm-1": 137, "symmetry": "Eg", "allowed_in": "Raman", "gruneisen_parameter": 0.2, "slope_cm-1_per_GPa": 0.1, "kinetic_energy_and_motion": "Ni 96%"}, {"frequency_cm-1": 156, "symmetry": "A2g", "allowed_in": "neither Raman nor infrared", "gruneisen_parameter": 2.2, "slope_cm-1_per_GPa": 2.0, "kinetic_energy_and_motion": "Ni 100%"}, {"frequency_cm-1": 161, "symmetry": "A2u", "allowed_in": "infrared", "gruneisen_parameter": 2.7, "slope_cm-1_per_GPa": 2.5, "kinetic_energy_and_motion": "Ni 97%"}, {"frequency_cm-1": 163, "symmetry": "Eu", "allowed_in": "infrared", "gruneisen_parameter": 2.3, "slope_cm-1_per_GPa": 2.1, "kinetic_energy_and_motion": "Ni 92%"}, {"frequency_cm-1": 172, "symmetry": "A1g", "allowed_in": "Raman", "gruneisen_parameter": 2.31, "slope_cm-1_per_GPa": 2.3, "kinetic_energy_and_motion": "Ni 97%"}, {"frequency_cm-1": 176, "symmetry": "Eg", "allowed_in": "Raman", "gruneisen_parameter": 1.77, "slope_cm-1_per_GPa": 1.8, "kinetic_energy_and_motion": "Ni 97%"}, {"frequency_cm-1": 188, "symmetry": "A1u", "allowed_in": "neither Raman nor infrared", "gruneisen_parameter": 2.67, "slope_cm-1_per_GPa": 2.9, "kinetic_energy_and_motion": "Ni 98%"}, {"frequency_cm-1": 197, "symmetry": "Eg", "allowed_in": "Raman", "gruneisen_parameter": 2.09, "slope_cm-1_per_GPa": 2.4, "kinetic_energy_and_motion": "Ni 98%"}, {"frequency_cm-1": 205, "symmetry": "A2g", "allowed_in": "neither Raman nor infrared", "gruneisen_parameter": 2.07, "slope_cm-1_per_GPa": 2.5, "kinetic_energy_and_motion": "Ni 92%"}, {"frequency_cm-1": 213, "symmetry": "A2g", "allowed_in": "neither Raman nor infrared", "gruneisen_parameter": 0.98, "slope_cm-1_per_GPa": 1.2, "kinetic_energy_and_motion": "Ni 99%"}, {"frequency_cm-1": 219, "symmetry": "Eu", "allowed_in": "infrared", "gruneisen_parameter": 0.69, "slope_cm-1_per_GPa": 0.9, "kinetic_energy_and_motion": "Ni 96%"}, {"frequency_cm-1": 224, "symmetry": "Eu", "allowed_in": "infrared", "gruneisen_parameter": 1.2, "slope_cm-1_per_GPa": 1.6, "kinetic_energy_and_motion": "Ni 93%"}, {"frequency_cm-1": 237, "symmetry": "Eg", "allowed_in": "Raman", "gruneisen_parameter": 1.02, "slope_cm-1_per_GPa": 1.4, "kinetic_energy_and_motion": "Ni 95%"}, {"frequency_cm-1": 242, "symmetry": "A1g", "allowed_in": "Raman", "gruneisen_parameter": 0.44, "slope_cm-1_per_GPa": 0.6, "kinetic_energy_and_motion": "Ni 79%, B 21%"}, {"frequency_cm-1": 253, "symmetry": "Eu", "allowed_in": "infrared", "gruneisen_parameter": 1.37, "slope_cm-1_per_GPa": 2.0, "kinetic_energy_and_motion": "Ni 93%"}, {"frequency_cm-1": 260, "symmetry": "A2u", "allowed_in": "infrared", "gruneisen_parameter": 1.47, "slope_cm-1_per_GPa": 2.2, "kinetic_energy_and_motion": "Ni 97%"}, {"frequency_cm-1": 266, "symmetry": "A1g", "allowed_in": "Raman", "gruneisen_parameter": 0.97, "slope_cm-1_per_GPa": 1.5, "kinetic_energy_and_motion": "Ni 99%"}, {"frequency_cm-1": 282, "symmetry": "Eg", "allowed_in": "Raman", "gruneisen_parameter": 1.46, "slope_cm-1_per_GPa": 2.4, "kinetic_energy_and_motion": "Ni 95%"}, {"frequency_cm-1": 284, "symmetry": "A1u", "allowed_in": "neither Raman nor infrared", "gruneisen_parameter": 0.76, "slope_cm-1_per_GPa": 1.2, "kinetic_energy_and_motion": "Ni 97%"}, {"frequency_cm-1": 292, "symmetry": "Eg", "allowed_in": "Raman", "gruneisen_parameter": 1.32, "slope_cm-1_per_GPa": 2.2, "kinetic_energy_and_motion": "Ni 85%, B 15%"}, {"frequency_cm-1": 294, "symmetry": "Eu", "allowed_in": "infrared", "gruneisen_parameter": 1.41, "slope_cm-1_per_GPa": 2.4, "kinetic_energy_and_motion": "Ni 87%"}, {"frequency_cm-1": 390, "symmetry": "A2u", "allowed_in": "infrared", "gruneisen_parameter": 1.82, "slope_cm-1_per_GPa": 4.1, "kinetic_energy_and_motion": "B 93%; stretches Ni–B"}, {"frequency_cm-1": 391, "symmetry": "A1g", "allowed_in": "Raman", "gruneisen_parameter": 2.01, "slope_cm-1_per_GPa": 4.6, "kinetic_energy_and_motion": "B 78%, Ni 22%; stretches Ni–B"}, {"frequency_cm-1": 392, "symmetry": "Eg", "allowed_in": "Raman", "gruneisen_parameter": 1.71, "slope_cm-1_per_GPa": 3.9, "kinetic_energy_and_motion": "B 73%, Ni 27%; stretches Ni–B"}, {"frequency_cm-1": 401, "symmetry": "Eu", "allowed_in": "infrared", "gruneisen_parameter": 1.73, "slope_cm-1_per_GPa": 4.0, "kinetic_energy_and_motion": "B 73%, Ni 27%; stretches Ni–B"}, {"frequency_cm-1": 541, "symmetry": "A2g", "allowed_in": "neither Raman nor infrared", "gruneisen_parameter": 1.68, "slope_cm-1_per_GPa": 5.2, "kinetic_energy_and_motion": "B 91%; stretches Ni–B"}, {"frequency_cm-1": 552, "symmetry": "A2u", "allowed_in": "infrared", "gruneisen_parameter": 0.72, "slope_cm-1_per_GPa": 2.3, "kinetic_energy_and_motion": "B 93%; stretches Ni–B"}, {"frequency_cm-1": 555, "symmetry": "Eu", "allowed_in": "infrared", "gruneisen_parameter": 1.27, "slope_cm-1_per_GPa": 4.1, "kinetic_energy_and_motion": "B 92%; stretches Ni–B"}, {"frequency_cm-1": 561, "symmetry": "Eg", "allowed_in": "Raman", "gruneisen_parameter": 1.06, "slope_cm-1_per_GPa": 3.5, "kinetic_energy_and_motion": "B 95%; stretches Ni–B"}, {"frequency_cm-1": 579, "symmetry": "Eu", "allowed_in": "infrared", "gruneisen_parameter": 1.12, "slope_cm-1_per_GPa": 3.8, "kinetic_energy_and_motion": "B 96%; stretches Ni–B"}, {"frequency_cm-1": 599, "symmetry": "A1u", "allowed_in": "neither Raman nor infrared", "gruneisen_parameter": 1.46, "slope_cm-1_per_GPa": 5.1, "kinetic_energy_and_motion": "B 96%; stretches Ni–B"}, {"frequency_cm-1": 600, "symmetry": "Eg", "allowed_in": "Raman", "gruneisen_parameter": 1.27, "slope_cm-1_per_GPa": 4.4, "kinetic_energy_and_motion": "B 97%; stretches Ni–B"}, {"frequency_cm-1": 607, "symmetry": "A1g", "allowed_in": "Raman", "gruneisen_parameter": 0.67, "slope_cm-1_per_GPa": 2.3, "kinetic_energy_and_motion": "B 97%; stretches Ni–B"}], "bulk_modulus_GPa": 173, "percent_change_of_axes_for_1_percent_of_volume": {"a": 0.33, "c": 0.35}}, "structure": {"cell": {"a": 9.627, "c": 7.385}, "sites": [["Ba", "3a", 0, 0, 0], ["Ni", "18g", 0.367, 0, 0.5], ["Ni", "18h", 0.093, 0.907, 0.3738], ["B", "18h", 0.1385, 0.8615, 0.631]], "relaxed_in": "r²SCAN", "starting_structure": "a measured one from the Crystallography Open Database"}, "ground_state": {"method": "r²SCAN", "program": "dft", "energy_above_hull_meV_per_atom": 0, "magnetic_order": "none"}, "notes_on_the_results": {"notes": ["If it's really a metal, free electrons largely hide the infrared lines.", "A separate calculation of its harmonic spectrum, by frozen waves, found no imaginary mode at its own wavevectors."]}, "run_times": {"this_property": ["r²SCAN relaxation in a fixed cell, 5 runs (19 atoms, 400 k-points): from 12 s (3 steps) to 46 s (5 steps) on 16 vCPUs, summing to 2.2 min.", "r²SCAN DFPT Γ-point phonons with their ground state, 3 runs (19 atoms, 400 k-points): 48 min to 2.1 h each on 16 vCPUs, summing to 3.8 h.", "Together these used 61 vCPU-hours."]}}